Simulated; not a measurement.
{"material": "Al0.67Sc0.33N with B on 8.33% of the cation sites, as a (0001) film at 0% biaxial strain", "wanted": "its permittivity, stiffness and piezoelectric constants", "series": ["Wurtzites with 4 B on cation sites, in a cell of 48 formula units, as a film at 0% strain: the host changes", "Al0.67Sc0.33N with 4 X on cation sites, in a cell of 48 formula units, as a film at 0% strain: the element X changes", "Al0.67Sc0.33N with n B on cation sites, in a cell of 48 formula units, as a film at 0% strain: the number n changes", "Al0.67Sc0.33N with 4 B on cation sites, in a cell of 48 formula units, as a film: the strain changes"], "method": "Plane-wave PAW DFT in our DFT code, at 0 K, in a neutral periodic cell of 48 formula units, Al28Sc16B4N48, with a smooth cutoff centred at 570 eV (510 in HSE06). Structures were searched with the learned potential PET-MAD, and relaxed on the forces of r²SCAN+rVV10. The cations are in one fixed quasi-random arrangement. The film is a bulk cell with no surfaces, whose plane is held at this strain from the same composition's stress-free wurtzite phase (positive is tensile). Its height is free. Values in r²SCAN, PBEsol and LDA are each relaxed again in that functional, on its own lattice. Gaps are between the last filled and the first empty level on four k-points that include Γ, after a search for lower electronic states, and HSE06's are on the r²SCAN+rVV10 structures. Optical permittivities and Born charges are by perturbation theory, on k-points that our DFT code refines. The ions' harmonic response, the stiffness and the Berry phases are by finite differences on the k-point (¼, ¼, ¼).", "definitions": "Permittivities are relative and at fixed strain, stiffnesses are at fixed field, and piezoelectric constants are the proper ones. All are those of one domain, with no part from moving walls, hopping defects or a change of phase. Axis 3 is c, from a cation to the anion that it bonds along c, and the tensors are averaged about it. d33f = e33/C33 and e31f = e31 − e33·C13/C33 are a clamped film's, kt² = e33²/(e33² + ε₀·ε33·C33), and the sound speed is the longitudinal one at open circuit. Stiffnesses are the slopes of the stress in the strained state, and C13 is that of σ3. The effective polar frequency is that at which one vibration with all the Born charges' strength would give the ions' part of the permittivity. The shifts are means along axis 3, for a field or a strain along it, and linearity is tested only there. Coordinations are Hoppe's effective ones.", "known_errors": ["Mean errors of r²SCAN+rVV10 against measurements at room temperature, with marks that were set beforehand: undoped wurtzites' stiffness, 5% on 15 values (mark 10%); undoped wurtzites' piezoelectric constants, 17% on 6 values (mark 20%); undoped wurtzites' static permittivity, 8% on 5 values (mark 15%); AlScN's stiffness, 5% on 14 values (mark 10%) and 8% on 6 changes with doping (mark 50%); AlScN's piezoelectric constants e, 10% on 11 values (mark 20%) and 22% on 2 changes with doping (mark 50%); AlScN's piezoelectric constants d, 13% on 7 values (mark 30%); d33 in wurtzite alloys other than AlScN, 57% on 4 values (mark 30%), which misses; their gain in d33, 37% on 6 changes with doping (mark 50%); AlN alloys' coupling, 36% on 7 values (mark 30%) and 65% on 2 changes with doping (mark 50%), which misses; AlN alloys' sound speed, 6% on 5 values (mark 7%) and 20% on 3 changes with doping (mark 50%); AlN alloys' static permittivity, 19% on 8 values (mark 20%); wurtzites' optical permittivity, 12% on 11 values (mark 10%) and 37% on 5 changes with doping (mark 50%), which misses.", "For AlN and its alloys alone, the sizes were off by these amounts: static permittivity −35 to +15% (9 values); constants e −13 to +24% (14 values); constants d −22 to +28% (9 values); coupling −4 to +94% (7 values); stiffness −16 to +14% (19 values); optical permittivity −6 to −3% (3 values).", "Most alloys' measured values are films' or resonators', and laboratories differ by up to about half, so that error may not all be the method's. Strained films, GaN's piezoelectric constants and hosts other than AlN, GaN and ZnO weren't checked against measurements.", "Against denser k-meshes, in three alloys, the semilocal permittivities, stiffnesses and e33 moved by 0.2% at most, and the shears' e by under 2%.", "In 8 polar cells VASP, along our DFT code's patterns of shifts, differed on average by 12.6% in the ions' part of ε33, 1.2% in e33 and 0.3% in C33.", "In 12 nitride alloys, the standard deviation between two or three quasi-random arrangements was 0 to 8% in e33, 1 to 12% in d33f and 0 to 5% in ε33."], "phases": {"wurtzite": {"static_permittivity_33": {"r²SCAN+rVV10": 16.86, "r²SCAN": 16.5, "PBEsol": 18.37, "LDA": 18.35}, "static_permittivity_11": {"r²SCAN+rVV10": 10.11, "r²SCAN": 10.13, "PBEsol": 10.72, "LDA": 10.55}, "optical_permittivity_33": {"r²SCAN+rVV10": 5.35, "r²SCAN": 5.32, "PBEsol": 5.9, "LDA": 5.86}, "optical_permittivity_11": {"r²SCAN+rVV10": 5.12, "r²SCAN": 5.09, "PBEsol": 5.59, "LDA": 5.56}, "e33_C_per_m2": {"r²SCAN+rVV10": 2.14, "r²SCAN": 2.04, "PBEsol": 2.34, "LDA": 2.58}, "e31_C_per_m2": {"r²SCAN+rVV10": -0.8, "r²SCAN": -0.75, "PBEsol": -0.85, "LDA": -0.91}, "e15_C_per_m2": {"r²SCAN+rVV10": -0.26, "r²SCAN": -0.24, "PBEsol": -0.25, "LDA": -0.26}, "d33f_pm_per_V": {"r²SCAN+rVV10": 10.96, "r²SCAN": 10.39, "PBEsol": 13.7, "LDA": 14.57}, "e31f_C_per_m2": {"r²SCAN+rVV10": -2.17, "r²SCAN": -2.02, "PBEsol": -2.53, "LDA": -2.82}, "thickness_coupling_kt2_percent": {"r²SCAN+rVV10": 13.6, "r²SCAN": 12.7, "PBEsol": 16.5, "LDA": 18.8}, "C33_GPa": {"r²SCAN+rVV10": 196, "r²SCAN": 197, "PBEsol": 171, "LDA": 177}, "C11_GPa": {"r²SCAN+rVV10": 303, "r²SCAN": 302, "PBEsol": 286, "LDA": 300}, "C12_GPa": {"r²SCAN+rVV10": 153, "r²SCAN": 149, "PBEsol": 149, "LDA": 159}, "C13_GPa": {"r²SCAN+rVV10": 125, "r²SCAN": 122, "PBEsol": 122, "LDA": 131}, "C44_GPa": {"r²SCAN+rVV10": 98, "r²SCAN": 98, "PBEsol": 93, "LDA": 98}, "sound_speed_along_c_km_per_s": {"r²SCAN+rVV10": 8.19, "r²SCAN": 8.19, "PBEsol": 7.78, "LDA": 7.94}, "gap_eV": {"r²SCAN+rVV10": 2.78, "r²SCAN": 2.79, "PBEsol": 2.35, "LDA": 2.32, "HSE06": 3.64}, "lattice_constants_A": {"r²SCAN+rVV10": [3.245, 4.92], "r²SCAN": [3.247, 4.941], "PBEsol": [3.252, 4.894], "LDA": [3.229, 4.835]}, "what_explains_them_in_r²SCAN+rVV10": {"c_over_a": 1.516, "mean_u": 0.4027, "least_and_most_buckling_of_a_column_A": [-0.09, 0.8], "volume_per_cation_site_A3": 22.43, "density_g_per_cm3": 3.378, "by_element": {"Al": {"coordination": 4.0, "bond_A": 1.901, "bader_charge_e": 2.49, "born_charge_11_33_e": [2.64, 2.76], "shift_against_N_pm_per_MV_per_cm": 0.34, "shift_against_N_pm_per_percent_of_strain": 1.04}, "Sc": {"coordination": 4.1, "bond_A": 2.088, "bader_charge_e": 1.89, "born_charge_11_33_e": [3.11, 3.37], "shift_against_N_pm_per_MV_per_cm": 0.75, "shift_against_N_pm_per_percent_of_strain": 1.68}, "B": {"coordination": 2.9, "bond_A": 1.508, "bader_charge_e": 2.25, "born_charge_11_33_e": [2.38, 2.46], "shift_against_N_pm_per_MV_per_cm": 0.29, "shift_against_N_pm_per_percent_of_strain": 0.25}, "N": {"coordination": 3.1, "bond_A": 1.843, "bader_charge_e": -2.27, "born_charge_11_33_e": [-2.78, -2.94]}}, "mean_stress_in_the_plane_GPa": 0.0, "effective_polar_frequency_11_33_per_cm": [605, 420], "ions'_part_of_the_permittivity_33": {"linear": 11.51, "between fields of ±1 MV/cm": 11.51}, "with_the_ions_clamped": {"e33_C_per_m2": -0.44, "C33_GPa": 374}, "ions'_part_of_e33_C_per_m2": {"linear": 2.59, "between strains of ±0.5%": 2.6}}}}, "changes": {"from": "Al0.67Sc0.33N with B on 8.33% of the cation sites, stress-free", "the wurtzite phase's static permittivity along c": {"r²SCAN+rVV10": 0.0, "r²SCAN": 0.02, "PBEsol": 0.01, "LDA": -0.01, "methods_agree_on_the_sign": "too close to tell"}, "the wurtzite phase's e33, in C/m²": {"r²SCAN+rVV10": -0.01, "r²SCAN": 0.0, "PBEsol": 0.0, "LDA": 0.02, "methods_agree_on_the_sign": "too close to tell"}, "the wurtzite phase's d33 with its plane clamped, in pm/V": {"r²SCAN+rVV10": 0.0, "r²SCAN": 0.02, "PBEsol": 0.0, "LDA": 0.11, "methods_agree_on_the_sign": "too close to tell"}, "the wurtzite phase's thickness coupling kt², in %": {"r²SCAN+rVV10": 0.0, "r²SCAN": 0.0, "PBEsol": 0.0, "LDA": 0.2, "methods_agree_on_the_sign": "too close to tell"}, "the wurtzite phase's C33, in GPa": {"r²SCAN+rVV10": 0, "r²SCAN": 0, "PBEsol": 0, "LDA": 0, "methods_agree_on_the_sign": "too close to tell"}}, "r²SCAN+rVV10_structure_of_the_wurtzite_phase": {"cell_A": [[9.735, 0.0, 0.0], [0.0, 11.241, 0.0], [0.0, 0.0, 9.84]], "fractional_positions": {"Al": "0.0055 0.0071 0.0019; 0.1699 0.2461 0.0127; 0.9993 0.1622 0.2563; 0.9976 0.0109 0.5106; 0.1522 0.2594 0.4949; 0.9944 0.1869 0.7543; 0.1702 0.9348 0.2579; 0.9923 0.4959 0.5018; 0.0080 0.6726 0.7391; 0.1644 0.9242 0.7523; 0.3371 0.1727 0.2661; 0.5075 0.4081 0.2613; 0.5133 0.2495 0.5062; 0.3365 0.5004 0.0196; 0.5019 0.7444 0.9983; 0.5167 0.9203 0.2637; 0.5149 0.7448 0.5150; 0.5102 0.9080 0.7495; 0.8391 0.2414 0.9974; 0.6758 0.1608 0.2601; 0.6796 0.9965 0.5078; 0.8309 0.2550 0.5061; 0.6732 0.1615 0.7524; 0.8503 0.9159 0.2638; 0.6854 0.4949 0.5124; 0.8293 0.7494 0.5081; 0.6802 0.6519 0.7611; 0.8454 0.9185 0.7521", "Sc": "0.1493 0.4231 0.2224; 0.0044 0.4846 0.9281; 0.1580 0.7532 0.0216; 0.1541 0.7578 0.4662; 0.3420 0.0014 0.9989; 0.5105 0.2599 0.0008; 0.3435 0.0012 0.4934; 0.3230 0.1775 0.7356; 0.5024 0.4217 0.7419; 0.3496 0.6770 0.2495; 0.3301 0.4902 0.4743; 0.3194 0.6624 0.7388; 0.6782 0.9927 0.0012; 0.8250 0.4185 0.2315; 0.8410 0.7387 0.9994; 0.6752 0.6656 0.2490", "B": "0.1618 0.4223 0.6941; 0.9495 0.6511 0.2768; 0.7897 0.3863 0.7742; 0.6125 0.5206 0.0203", "N": "0.0029 0.0032 0.1963; 0.1670 0.2313 0.2052; 0.9910 0.1706 0.4503; 0.1427 0.4147 0.4349; 0.0026 0.0173 0.7010; 0.1417 0.2857 0.6894; 0.0070 0.1707 0.9456; 0.1797 0.4105 0.0002; 0.9739 0.5411 0.2005; 0.1797 0.7728 0.2306; 0.9723 0.6552 0.4304; 0.1549 0.9403 0.4469; 0.0402 0.5063 0.6953; 0.1540 0.7676 0.6876; 0.0063 0.6632 0.9251; 0.1618 0.9259 0.9455; 0.3493 0.0075 0.2257; 0.5082 0.2452 0.2147; 0.3329 0.1894 0.4651; 0.5272 0.4111 0.4563; 0.3408 0.9906 0.7076; 0.5159 0.2450 0.7011; 0.3306 0.1780 0.9454; 0.5064 0.4442 0.9549; 0.3475 0.4920 0.2227; 0.5196 0.7692 0.1883; 0.3478 0.6738 0.4665; 0.5262 0.9052 0.4558; 0.3036 0.4735 0.6897; 0.5187 0.7385 0.7065; 0.3366 0.6616 0.9685; 0.5089 0.8996 0.9381; 0.6819 0.9975 0.2144; 0.8377 0.2373 0.1899; 0.6729 0.1616 0.4542; 0.8341 0.4130 0.4447; 0.6765 0.9967 0.7025; 0.8229 0.2646 0.7005; 0.6791 0.1647 0.9418; 0.8238 0.3912 0.9165; 0.6426 0.4956 0.1660; 0.8632 0.7510 0.2145; 0.6715 0.6583 0.4611; 0.8434 0.9150 0.4583; 0.7048 0.4867 0.7044; 0.8356 0.7479 0.7028; 0.6549 0.6393 0.9595; 0.8562 0.9157 0.9423"}}, "run_times": ["one phase's search with PET-MAD, and its r²SCAN+rVV10 relaxations in our DFT code, 2 runs (96 atoms): 232 to 321 s each on 8 vCPUs (AMD EPYC).", "one phase's r²SCAN+rVV10 relaxations in our DFT code as a clamped film, with starts and steps from PET-MAD (96 atoms): 109 s on 8 vCPUs (AMD EPYC).", "r²SCAN+rVV10 relaxations and responses to fields and strains, for 1 phase, in our DFT code (96 atoms): 1,815 s on 16 vCPUs (AMD EPYC).", "the phases relaxed again in r²SCAN, in our DFT code, with steps from PET-MAD (96 atoms): 102 s on 8 vCPUs (AMD EPYC).", "r²SCAN relaxations and responses to fields and strains, for 1 phase, in our DFT code (96 atoms): 578 s on 16 vCPUs (Intel Xeon).", "the phases relaxed again in PBEsol, in our DFT code, with steps from PET-MAD (96 atoms): 134 s on 8 vCPUs (AMD EPYC).", "PBEsol relaxations and responses to fields and strains, for 1 phase, in our DFT code (96 atoms): 667 s on 16 vCPUs (AMD EPYC).", "the phases relaxed again in LDA, in our DFT code, with steps from PET-MAD (96 atoms): 71 s on 8 vCPUs (AMD EPYC).", "LDA relaxations and responses to fields and strains, for 1 phase, in our DFT code (96 atoms): 270 s on 16 vCPUs (AMD EPYC).", "HSE06 single points in our DFT code, with a search for lower electronic states (96 atoms): 12 s on one H200."]}